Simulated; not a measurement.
{"formula": "KTlAl2Br8", "space_group": "R-3", "property": "Bader charges", "method": {"name": "r²SCAN+rVV10, with Bader's analysis of the density", "program": "our DFT code", "known_error": "In our tests on over 100 crystals, our DFT code's and VASP's mean charges of an element differed by 0.01 e in the median, and by about 0.3 e at most, in perchlorates, where our DFT code's match a calculation with all the electrons."}, "notes": ["A Bader charge is not an oxidation state: in a salt it's usually smaller, and in an alloy it also counts how the atoms share the space.", "Our own script averages the atoms' charges, and gives any maximum of the density on a bond between two like atoms of a non-metal or metalloid to those atoms.", "The values leave out spin–orbit coupling.", "The remaining notes are on the crystal's structure and ground state.", "Without spin–orbit coupling, the gap in r²SCAN+rVV10 of a halide of Tl or Pb is typically about 10% too narrow.", "With spin–orbit coupling a gap in r²SCAN+rVV10 is usually too narrow, so it needn't be nearer the real one than the gap without."], "values": {"mean_charges_e": {"K": 0.87, "Tl": 0.78, "Al": 2.36, "Br": -0.8}, "mean_basin_volumes_Å3": {"K": 22.9, "Tl": 34.9, "Al": 5.3, "Br": 41.1}}, "structure": {"cell": {"a": 6.962, "c": 28.433}, "sites": [["K", "3a", 0, 0, 0], ["Tl", "3b", 0, 0, 0.5], ["Al", "6c", 0, 0, 0.241], ["Br", "6c", 0, 0, 0.1604], ["Br", "18f", -0.0061, 0.3898, 0.9349]], "relaxed_in": "r²SCAN+rVV10", "starting_structure": "a calculated one from the Alexandria database"}, "ground_state": {"method": "r²SCAN+rVV10", "program": "our DFT code", "energy_above_hull_meV_per_atom": 16, "magnetic_order": "none"}, "run_times": {"this_property": ["Our DFT code, r²SCAN+rVV10 single point with Bader charges (12 atoms, 108 k-points): 17 s on 16 vCPUs (Intel Xeon)."]}}